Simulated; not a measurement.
{"formula": "CsLiHgTe2", "space_group": "I-4m2", "property": "point defect", "of": {"defect": "Li vacancy"}, "method": {"name": "r²SCAN+rVV10 supercell at one k-point, searched from several starting structures in PBEsol, corrected for its size, and set against HSE06's band edges", "program": "VASP 6.6.1, with our DFT code for the band edges and the permittivity, and pydefect 0.10.1 for the correction", "known_error": "This sort of defect wasn't checked systematically, but donors' levels deeper than 0.1 eV were 0.4 eV from measured ones on average, and anion vacancies' 0.6 eV, and localised holes were up to 0.8 eV too deep; formation energies were 0.5 eV off for Schottky and Frenkel pairs, nearly all in halides, and a like calculation of neutral oxygen vacancies was 0.8 eV off."}, "notes": ["Charges from +1 to −1 were calculated, in a supercell of 50 atoms whose images lie 10.7 Å apart. There, at one mean-value k-point, away from Γ, VASP relaxed five defect structures with PBEsol, and then, with r²SCAN+rVV10, the best at each charge that the defect held. A relaxation stops, often at its first step in the second functional, once it is predicted to gain under 4 meV more in the first or 8 meV in the second, and that gain is counted. One that runs out of steps may have up to 50 meV left. The size correction (after Kumagai and Oba) uses a static permittivity of 10.1 to 13.8 by axis.", "The remaining notes are on the crystal's structure and ground state.", "Without spin–orbit coupling, a narrow gap in r²SCAN+rVV10 of a compound of Sb, Te, Hg or Tl can be too wide as well as too narrow.", "With spin–orbit coupling a gap in r²SCAN+rVV10 is usually too narrow, so it needn't be nearer the real one than the gap without."], "caution": "Some of these results are doubtful; see the notes after them.", "values": {"host_band_gap_eV": 1.5, "stable_charges": [0, -1], "further_charges_may_be_stable": true, "transition_levels": [{"charges": "0/-1", "above_valence_band_eV": 0.2, "below_conduction_band_eV": 1.3}], "formation_energy_with_fermi_level_at_valence_band_top_eV": {"0": 0.76, "-1": 0.96}, "formation_energy_with_fermi_level_in_mid_gap_eV": 0.21, "growth_for_these_energies": {"favours_the_defect": "most", "chemical_potentials_from_elements_at_0_K_eV": {"Li": -1.94}, "in_equilibrium_with": ["solid Cs₂Hg₃Te₄ (structure by analogy)", "solid Cs₂Te₅ from the Materials Project", "solid Cs₂Te₃ from the Materials Project"]}, "opposite_growth": {"chemical_potentials_from_elements_at_0_K_eV": {"Li": -1.37}, "in_equilibrium_with": ["elemental Hg", "solid Li₂Te from the Materials Project", "solid CsLiTe (structure by analogy)"], "adds_to_formation_energy_eV": 0.58}, "unpaired_electrons": {"0": 1, "-1": 0}}, "structure": {"cell": {"a": 4.621, "c": 15.528}, "sites": [["Cs", "2a", 0, 0, 0], ["Li", "2c", 0, 0.5, 0.25], ["Hg", "2d", 0, 0.5, 0.75], ["Te", "4e", 0, 0, 0.3593]], "relaxed_in": "r²SCAN+rVV10", "starting_structure": "a guess, made by putting other elements into another crystal's structure, and relaxing or resizing it with learned potentials"}, "ground_state": {"method": "r²SCAN+rVV10", "program": "our DFT code", "energy_above_hull_meV_per_atom": 0, "magnetic_order": "none"}, "notes_on_the_results": {"notes": ["Aligned by the mean electrostatic potential, HSE06's valence-band top lies 0.23 eV below r²SCAN+rVV10's, and its conduction-band bottom 0.17 eV above r²SCAN+rVV10's, whose gap is 1.10 eV with the supercell's settings. These values leave out spin–orbit coupling, which narrows the ground state's gap by 0.22 eV. Unless it is said below, a deep level stays put while those edges move, so its depth changes by that edge's shift.", "At the level (0/−1) the hole is localised on a single Te (one with 4 Cs, 2 Hg and 1 Li neighbours), though it is at the point of spreading. Its energy is taken from the orbital that it empties, in the distorted cell with that orbital filled, since r²SCAN would spread it out, and moves with the valence-band top from r²SCAN to HSE06. In our tests holes that spread this far over their neighbours came out 0.2 to 0.3 eV too deep in a cell of the usual size. So this acceptor may really be shallow. It isn't known whether the defect can turn positive, since no starting structure put a second hole into the first one's distortion.", "At a charge of −1, its 4 nearest Te (at first 2.87 Å away) move about 0.1 Å outwards, and its 4 nearest Hg (at first 3.27 Å away) move about 0.15 Å inwards. At a charge of 0 the defect has the localised hole. 45% of its orbital is on one Te, with 25% in all on three more Te, up to 4.7 Å away. The first Te's bond to Li, of 2.82 Å, lengthens by 0.16 Å, its 2 bonds to Hg, of 2.82 Å, lengthen by 0.04 Å, and its 4 bonds to Cs, of 3.86 to 3.91 Å, lengthen by between 0.11 and 0.20 Å. The Te moves 0.21 Å relative to those neighbours.", "The following capture's numbers are only for information, and aren't settled, since the carrier is loosely trapped, and in GaN such a one's emission came out 0.8 eV too low. At a charge of 0 the defect can capture an electron from the conduction-band bottom, which frees 1.30 eV. The atoms then move, by 5.8 amu^½ Å in mass-weighted distance, and give 0.33 eV to phonons, so the emission peaks at 0.97 eV. Of that relaxation, 0.12 eV is the correction for the cell's size, mostly for the ions' polarisation beyond it. The motion and its forces are only those within the cell. By the forces that set off that motion, the phonons' mean energy is 16 meV, and so the Huang–Rhys factor is 21. That makes the band 0.17 eV wide at half its height in the cold, and 0.31 eV at 300 K. The two states' parabolas cross 0.71 eV up, which is the classical barrier to capture without light. Any error in HSE06's gap passes into these energies.", "With the Fermi level less than 0.54 eV below the conduction-band bottom its energy is below zero, so it would form until it had pushed the Fermi level back.", "The remaining notes are on the crystal's structure and ground state.", "Learned potentials relaxed some other structures of this formula and put them higher, and DFT didn't calculate them, so one may still be lower."]}, "run_times": {"this_property": ["Our DFT code, r²SCAN single point, 2 runs (5 atoms): 5 s (75 k-points) and 7 s (243 k-points) on 4 vCPUs (Intel Xeon).", "Our DFT code, r²SCAN single point with band energies, 3 runs (5 atoms): from 9 s (75 k-points, bands at 3 k-points) to 16 s (75 k-points, bands at 54 k-points) on 4 vCPUs (Intel Xeon), summing to 36 s.", "Our DFT code, HSE06 single point (5 atoms, 147 k-points): 51 s on 16 vCPUs (Intel Xeon).", "Our DFT code, r²SCAN DFPT Γ-point phonons, permittivity and Born charges with their ground state (5 atoms, 147 k-points, 588-point k-mesh for the density and further k-points of its own for the field's response): 61 s on 16 vCPUs (Intel Xeon).", "pydefect, finite-size charge corrections, 9 runs: 2 to 3 s each on 4 vCPUs (AMD EPYC), summing to 25 s.", "Its runs, timed or not, include those on the perfect crystal, and any on an element, but not those behind its hull of competing phases."]}}